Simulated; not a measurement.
{"material": "amorphous SiO₂/largely crystalline HfO₂ with an oxide layer of 50% Bi and 50% Sn, at 3.6×10¹⁴ cations/cm²", "family": "thinner and thicker dipole layers between amorphous silica and largely crystalline hafnia", "design": {"dopant": "Bi", "codopant": "Sn", "share": 50, "cations": 4}, "added_cations_1e14_per_cm2": {"Bi": 1.81, "Sn": 1.81}, "method": "Learned potentials made this structure. NEP89 quenched the two films, and PET-MAD relaxed them, and then, with every mass set to 25 u, melted the middle of the stack at 5000 K, held it at 3200 K for 4.5 ps, cooled it to 1400 K in 9 ps and then to 100 K, and relaxed it. r²SCAN at 500 eV (PAW, Γ point, dipole correction) then relaxed it for up to 12 steps, towards 0.12 eV/Å. Atoms tagged 0 stayed where the potentials put them, and those tagged 2 moved as one body. The undoped stacks' and crystalline oxides' values were calculated beforehand in the DFT code, with the same PAW files. A threshold shift is the vacuum step of a blank, which is the same stack with a layer of HfO₂, less this stack's. The blank's layer has as many cations as this one. What HSE06 adds to the blank is taken from a blank with eight. No cell was tested for whether bonds still join the silica to the hafnia.", "check_against_measurements": "At this dose the method failed its check. With La, Al and Y, mean shifts from the blank were 0.165 V off, where predicting no shift gives 0.166, though the three came out in the measured order. From the stack with no layer, which wasn't the check's zero, they were 0.05 V off. The measured values were interpolated or scaled from other doses, and the other elements and quantities are unchecked at this one. No measured shift was compared for Bi. No measured shift was compared for Sn.", "limits": "There is no silicon channel, gate metal or fixed charge, and the layer was put at the interface by hand. The potentials have no explicit long-range electrostatics. PET-MAD's energies favour large dipoles more than r²SCAN's do, so it probably exaggerates differences between layers. The slab's free faces can set its gap. The melt's height is fixed by an assumed volume for each oxide, which the added thickness mostly repeats.", "note": "This is one small glass. Its step scatters from glass to glass by 0.6 to 1.2 V, depending on the layer, so only the mean of many is a prediction. A state's shares are as the DFT code divides it among the atoms, and another division would give other shares.", "zero_of_the_shifts": "The blank only adds HfO₂ to HfO₂, which should shift nothing, yet its vacuum step lies 0.21 ± 0.05 V from that of the stack with no layer, for an unknown cause. So the zero of these shifts is unsure by about that much, and those from the blank were mostly more negative than the measured ones. This layer's mean shift is negative from the blank and positive from the stack with no layer, so the calculation doesn't show which way it moves a threshold.", "threshold_shift_of_all_cells_V": {"mean": -0.192, "standard_error": 0.061, "cells": 123, "mean_from_the_stack_with_no_layer": 0.01}, "r2SCAN": {"vacuum_step_hafnia_less_silica_eV": -1.128, "slab_gap_eV": 3.195, "highest_filled_state_shares": {"O": 0.95, "Si": 0.0, "Hf": 0.05, "Bi": 0.0, "Sn": 0.0}, "lowest_empty_state_shares": {"O": 0.56, "Si": 0.03, "Hf": 0.07, "Bi": 0.01, "Sn": 0.33}, "threshold_shift_V": -0.738, "largest_force_left_eV_per_angstrom": 0.11, "dopants": {"Bi": {"effective_coordination_number": 3.85, "oxygen_bond_angstrom": 2.227, "share_of_its_oxygens_on_Si": 0.0, "share_of_its_oxygens_on_Hf": 1.0}, "Sn": {"effective_coordination_number": 4.16, "oxygen_bond_angstrom": 1.98, "share_of_its_oxygens_on_Si": 0.5, "share_of_its_oxygens_on_Hf": 0.62}}, "Si_O_Si_bridges": 44, "oxygens_on_one_Si": 8, "O_O_bonds": 0}, "structure_from_the_learned_potentials": {"cell_angstrom": [10.5, 10.5, 28.0], "elements": "O Si O O Si Si O O O O O Si O Si O Si O O Si O O O O Si Si O Si O Si O Si O O O Si Si O O Si O O O Si O Si O Si Si Si O O O Si Si O O O Si O O O O O O O Si O O O O O O O O O Hf Hf O O O O O O O O Hf O O O O O O O Hf O O O O O O Hf Hf O O O O Hf O Hf Hf O O O Hf Hf O O O O Hf O O O Hf O Hf O O O Hf Hf Hf O Hf O Hf O Hf Hf Hf Hf O O Hf O O O O O Bi Bi O Sn O Sn", "tags": "10000011001001100010110110111100101010111001000100110000111000100000101021221112222212211222121221111221111112211112122111212222222222111122111111111111111", "positions_angstrom": [[8.33, 9.528, 9.617], [5.124, 1.172, 6.215], [5.323, 3.706, 8.553], [8.865, 1.651, 5.918], [7.66, 2.62, 6.437], [10.136, 1.412, 6.888], [7.638, 1.678, 12.235], [3.744, 0.484, 10.339], [8.237, 4.099, 6.184], [4.528, 6.225, 8.559], [9.994, 6.2, 12.714], [8.641, 9.618, 8.045], [7.549, 8.554, 5.193], [3.435, 1.02, 11.833], [4.574, 6.101, 14.053], [0.167, 6.698, 8.579], [8.772, 8.165, 7.343], [3.753, 8.69, 9.02], [2.905, 9.989, 9.38], [9.89, 0.076, 7.766], [8.926, 3.46, 10.52], [2.686, 2.433, 11.757], [0.75, 8.021, 7.783], [9.97, 7.322, 11.51], [1.788, 9.032, 11.863], [2.434, 0.303, 8.079], [7.412, 8.616, 10.604], [8.427, 7.448, 11.078], [2.267, 3.834, 11.037], [3.368, 4.355, 9.977], [5.025, 7.752, 8.603], [9.002, 6.321, 5.374], [6.069, 1.896, 10.284], [10.246, 2.674, 7.916], [9.076, 2.238, 11.676], [6.013, 2.256, 8.75], [9.982, 1.383, 10.551], [3.163, 4.462, 7.155], [10.164, 2.762, 9.605], [8.351, 5.02, 14.545], [7.035, 9.404, 11.976], [3.552, 1.296, 5.835], [1.809, 5.321, 6.853], [2.5, 10.374, 12.586], [9.44, 5.14, 6.403], [1.423, 5.681, 8.406], [2.34, 0.419, 6.469], [8.914, 6.394, 13.921], [8.935, 7.883, 5.734], [7.305, 10.165, 7.32], [0.189, 8.649, 12.144], [9.862, 2.572, 13.049], [4.047, 4.688, 8.547], [1.264, 8.144, 6.234], [5.156, 1.198, 7.853], [0.493, 4.634, 6.133], [6.172, 8.001, 9.758], [6.129, 2.173, 11.869], [0.984, 3.531, 10.1], [9.471, 5.82, 7.88], [0.996, 1.225, 6.063], [10.416, 8.448, 5.33], [6.029, 3.738, 12.298], [2.024, 6.709, 5.987], [6.22, 2.295, 5.725], [6.49, 9.203, 6.272], [7.465, 2.416, 8.041], [5.609, 8.139, 7.127], [0.17, 6.89, 10.155], [2.268, 9.375, 5.946], [1.696, 9.434, 10.291], [5.518, 10.246, 5.537], [4.345, 5.006, 22.757], [2.6, 5.147, 15.55], [6.829, 10.255, 20.989], [8.304, 3.256, 22.376], [9.617, 6.47, 18.613], [5.405, 8.389, 19.062], [8.69, 8.008, 17.481], [1.579, 3.252, 20.99], [4.347, 8.504, 22.754], [6.826, 3.257, 20.994], [9.552, 3.264, 20.789], [4.347, 1.505, 22.754], [6.622, 8.862, 15.235], [5.714, 5.006, 21.284], [4.304, 10.258, 20.797], [1.016, 7.008, 17.342], [0.574, 5.158, 19.142], [1.579, 6.752, 20.993], [1.905, 1.5, 22.804], [9.599, 1.508, 22.742], [8.349, 2.66, 16.154], [0.466, 5.003, 21.276], [1.736, 7.723, 14.733], [7.159, 8.507, 22.805], [1.904, 5.0, 22.806], [0.212, 1.071, 18.985], [4.134, 7.436, 16.692], [5.05, 9.89, 16.824], [1.334, 4.853, 17.204], [0.469, 8.502, 21.273], [4.301, 6.758, 20.798], [3.285, 5.401, 18.191], [10.227, 10.187, 16.881], [9.381, 7.71, 14.762], [5.159, 10.429, 18.671], [9.146, 10.439, 14.259], [7.873, 4.54, 16.639], [0.469, 1.502, 21.273], [7.16, 1.505, 22.804], [8.059, 5.255, 18.514], [7.293, 10.045, 18.262], [9.305, 9.977, 18.648], [3.912, 2.935, 18.718], [1.905, 8.504, 22.804], [6.479, 6.286, 16.634], [6.828, 6.755, 20.994], [1.582, 10.253, 20.988], [2.6, 6.226, 13.625], [5.993, 4.208, 15.263], [5.612, 1.753, 19.236], [9.598, 5.008, 22.75], [1.404, 1.041, 17.384], [9.599, 8.504, 22.745], [8.305, 6.754, 22.377], [4.299, 3.261, 20.799], [9.552, 6.757, 20.788], [7.157, 5.005, 22.807], [3.05, 3.252, 22.383], [8.305, 10.254, 22.374], [5.716, 1.505, 21.282], [9.555, 10.256, 20.788], [3.052, 10.252, 22.38], [0.004, 8.465, 19.236], [6.306, 5.155, 13.634], [5.139, 3.839, 17.56], [4.593, 5.371, 16.332], [3.051, 6.752, 22.383], [5.717, 8.506, 21.282], [6.663, 8.28, 17.127], [2.072, 3.057, 17.785], [2.107, 9.693, 16.508], [0.421, 8.402, 16.076], [4.906, 1.293, 12.535], [2.12, 4.888, 12.254], [0.761, 1.964, 15.743], [2.668, 7.744, 12.261], [9.874, 5.13, 16.73], [3.159, 7.43, 18.712], [3.767, 9.092, 15.331], [3.368, 0.982, 18.276], [7.836, 9.075, 13.768], [7.45, 6.943, 13.367], [9.529, 1.787, 14.858]]}, "structure_after_r2SCAN": {"cell_angstrom": [10.5, 10.5, 28.0], "elements": "O Si O O Si Si O O O O O Si O Si O Si O O Si O O O O Si Si O Si O Si O Si O O O Si Si O O Si O O O Si O Si O Si Si Si O O O Si Si O O O Si O O O O O O O Si O O O O O O O O O Hf Hf O O O O O O O O Hf O O O O O O O Hf O O O O O O Hf Hf O O O O Hf O Hf Hf O O O Hf Hf O O O O Hf O O O Hf O Hf O O O Hf Hf Hf O Hf O Hf O Hf Hf Hf Hf O O Hf O O O O O Bi Bi O Sn O Sn", "tags": "10000011001001100010110110111100101010111001000100110000111000100000101021221112222212211222121221111221111112211112122111212222222222111122111111111111111", "positions_angstrom": [[8.299, 9.584, 9.607], [5.124, 1.172, 6.215], [5.323, 3.706, 8.553], [8.865, 1.651, 5.918], [7.66, 2.62, 6.437], [10.136, 1.412, 6.888], [7.522, 1.821, 12.251], [3.689, 0.473, 10.345], [8.237, 4.099, 6.184], [4.528, 6.225, 8.559], [9.782, 6.211, 12.677], [8.641, 9.618, 8.045], [7.549, 8.554, 5.193], [3.359, 1.017, 11.826], [4.2, 6.075, 13.97], [0.167, 6.698, 8.579], [8.772, 8.165, 7.343], [3.753, 8.69, 9.02], [2.882, 9.973, 9.372], [9.89, 0.076, 7.766], [8.893, 3.532, 10.471], [2.649, 2.448, 11.748], [0.75, 8.021, 7.783], [9.876, 7.36, 11.494], [1.694, 9.039, 11.819], [2.434, 0.303, 8.079], [7.339, 8.701, 10.569], [8.35, 7.56, 11.083], [2.203, 3.808, 10.974], [3.338, 4.341, 9.958], [5.025, 7.752, 8.603], [9.002, 6.321, 5.374], [6.034, 1.833, 10.264], [10.246, 2.674, 7.916], [8.965, 2.314, 11.634], [6.013, 2.256, 8.75], [9.832, 1.399, 10.526], [3.163, 4.462, 7.155], [10.099, 2.758, 9.584], [7.96, 5.011, 14.368], [6.83, 9.495, 11.881], [3.552, 1.296, 5.835], [1.809, 5.321, 6.853], [2.39, 10.384, 12.554], [9.44, 5.14, 6.403], [1.423, 5.681, 8.406], [2.34, 0.419, 6.469], [8.558, 6.377, 13.755], [8.935, 7.883, 5.734], [7.305, 10.165, 7.32], [0.102, 8.683, 12.106], [9.757, 2.61, 13.006], [4.047, 4.688, 8.547], [1.264, 8.144, 6.234], [5.156, 1.198, 7.853], [0.493, 4.634, 6.133], [6.159, 7.995, 9.732], [5.997, 2.189, 11.833], [0.968, 3.447, 10.018], [9.471, 5.82, 7.88], [0.996, 1.225, 6.063], [10.416, 8.448, 5.33], [5.764, 3.761, 12.144], [2.024, 6.709, 5.987], [6.22, 2.295, 5.725], [6.49, 9.203, 6.272], [7.465, 2.416, 8.041], [5.609, 8.139, 7.127], [0.087, 6.89, 10.151], [2.268, 9.375, 5.946], [1.641, 9.424, 10.244], [5.518, 10.246, 5.537], [3.811, 4.91, 22.564], [2.178, 5.071, 15.386], [6.295, 10.159, 20.796], [7.77, 3.159, 22.183], [9.143, 6.39, 18.418], [4.93, 8.297, 18.868], [8.211, 7.947, 17.317], [1.045, 3.156, 20.798], [3.813, 8.408, 22.561], [6.292, 3.16, 20.801], [9.018, 3.168, 20.596], [3.813, 1.409, 22.561], [6.176, 8.805, 15.06], [5.18, 4.91, 21.091], [3.77, 10.161, 20.604], [0.589, 6.927, 17.163], [0.088, 5.065, 18.943], [1.045, 6.656, 20.8], [1.371, 1.404, 22.611], [9.065, 1.411, 22.55], [7.909, 2.584, 15.952], [-0.068, 4.906, 21.083], [1.318, 7.672, 14.589], [6.625, 8.41, 22.612], [1.37, 4.904, 22.613], [-0.279, 1.004, 18.834], [3.71, 7.377, 16.522], [4.607, 9.844, 16.643], [0.867, 4.748, 17.031], [-0.065, 8.405, 21.08], [3.767, 6.661, 20.605], [2.824, 5.34, 18.006], [9.786, 10.146, 16.718], [8.965, 7.71, 14.618], [4.685, 10.345, 18.498], [8.795, 10.429, 14.123], [7.431, 4.46, 16.453], [-0.065, 1.405, 21.08], [6.626, 1.408, 22.611], [7.598, 5.17, 18.323], [6.814, 9.967, 18.082], [8.826, 9.899, 18.464], [3.461, 2.856, 18.533], [1.371, 8.407, 22.611], [6.049, 6.225, 16.456], [6.294, 6.659, 20.801], [1.048, 10.157, 20.794], [2.24, 6.178, 13.55], [5.624, 4.161, 15.09], [5.131, 1.669, 19.048], [9.064, 4.911, 22.557], [0.953, 0.98, 17.266], [9.065, 8.408, 22.552], [7.771, 6.657, 22.184], [3.765, 3.164, 20.606], [9.018, 6.66, 20.595], [6.623, 4.909, 22.614], [2.516, 3.155, 22.19], [7.772, 10.158, 22.181], [5.182, 1.408, 21.089], [9.021, 10.16, 20.595], [2.518, 10.155, 22.187], [-0.464, 8.387, 19.031], [5.938, 5.168, 13.496], [4.69, 3.76, 17.371], [4.175, 5.308, 16.162], [2.517, 6.655, 22.19], [5.183, 8.41, 21.089], [6.192, 8.216, 16.967], [1.618, 2.989, 17.68], [1.676, 9.641, 16.334], [0.029, 8.366, 15.935], [4.828, 1.269, 12.532], [1.899, 4.882, 12.124], [0.356, 2.012, 15.674], [2.541, 7.745, 12.245], [9.425, 5.093, 16.531], [2.655, 7.354, 18.513], [3.36, 9.033, 15.154], [2.893, 0.897, 18.108], [7.487, 9.05, 13.692], [7.11, 6.928, 13.158], [9.179, 1.769, 14.72]]}, "run_times": ["melt and quench of 2 cells with the learned potential PET-MAD, 64 runs (155 atoms): 1,879 to 5,284 s each on 4 vCPUs (AMD EPYC, Intel Xeon).", "r²SCAN relaxation, 128 runs (155 atoms): 81 to 1,087 s each on 16 vCPUs (AMD EPYC, Intel Xeon).", "HSE06 single point, 4 runs (155 atoms): 502 to 830 s each on 16 vCPUs (AMD EPYC, Intel Xeon)."]}